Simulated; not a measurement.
{"formula": "ZrTiC", "space_group": "Pmmn", "property": "relaxed structure and formation energy", "method": {"name": "r²SCAN", "program": "dft", "known_error": "On alloys and other crystals with few anions or none in our tests, it missed measured formation enthalpies by 0.05 eV per atom and volumes by 1.5% on average. Its competing phases and elements may have used any of our builds. Put on one zero, their energies agreed within 0.13 meV per atom in nine of ten, but about one magnetic run in fifty ended in another state."}, "notes": ["A learned potential took the relaxation's first steps, and DFT finished it. No distortion of lower symmetry was looked for, except any that an order of spins or orbitals brings, so the crystal may be unstable against one.", "In our tests the cohesive energies of 22 transition metals missed by 0.4 eV per atom on average, and a compound carries its elements' errors in proportion.", "The states at the Fermi level are averaged over about 0.1 eV.", "Our list of phases has no other structure of this formula, so none was compared."], "values": {"formation_energy_eV_per_atom": -0.693, "energy_above_hull_meV_per_atom": 56, "cohesive_energy_eV_per_atom": 6.69, "band_gap_eV": 0.0, "states_at_fermi_level_per_eV_per_atom": 0.41, "unenhanced_sommerfeld_coefficient_mJ_per_K2_per_mol_of_atoms": 0.96, "density_g_per_cm3": 5.46, "volume_Å3_per_atom": 15.32, "magnetic_order": "antiferromagnetic", "kind_of_order_is_decided_in_this_method": true, "net_moment_μB_per_formula_unit": 0.0, "dimensions_of_bonding": 3, "is_polar": false, "nearest_neighbours_Å": {"Ti–C": 2.14, "Zr–C": 2.25}, "neighbours": {"Zr": "2 C at 2.25 Å (91° apart), 5 Ti (1 at 3.00 and 4 at 3.19 Å) and 6 Zr (2 at 3.23 and 4 at 3.30 Å)", "Ti": "4 C (2 at 2.14 and 2 at 2.16 Å), 6 Ti (4 at 2.95 and 2 at 3.23 Å) and 5 Zr (1 at 3.00 and 4 at 3.19 Å)", "C": "4 Ti (2 at 2.14 and 2 at 2.16 Å) and 2 Zr at 2.25 Å [CTi₄Zr₂ octahedron, angles 86 to 97°]"}, "lowest_mixture_of_other_formulas": [{"formula": "Ti3C2", "space_group": "Fddd", "share_of_atoms": 0.556, "formation_energy_eV_per_atom": -0.903, "structure_is_from": "Alexandria"}, {"formula": "Zr2C", "space_group": "Fd-3m", "share_of_atoms": 0.333, "formation_energy_eV_per_atom": -0.741, "structure_is_by_analogy": true}, {"formula": "Zr", "share_of_atoms": 0.111}], "energy_above_that_mixture_meV_per_atom": 56}, "structure": {"origin_choice": 2, "cell": {"a": 3.227, "b": 4.257, "c": 6.69}, "sites": [["Zr", "2a", 0.25, 0.25, 0.145], ["Ti", "2a", 0.25, 0.25, 0.5936], ["C", "2b", 0.25, 0.75, 0.6199]], "relaxed_in": "r²SCAN", "before_relaxation": {"source": "a calculated one from the Alexandria database", "space_group": "Pmmn", "origin_choice": 2, "cell": {"a": 3.234, "b": 4.273, "c": 6.69}, "sites": [["Zr", "2a", 0.25, 0.25, 0.1441], ["Ti", "2a", 0.25, 0.25, 0.5938], ["C", "2b", 0.25, 0.75, 0.6195]]}}, "notes_on_the_results": {"notes": ["The hull is built from a list of measured and predicted phases of these elements, in the same method. Most of those were relaxed by a learned potential and then loosely by DFT, which in a few left the potential's cell as it was. Unlike the crystal, the competing phases and elements weren't searched for opposed orders of spins that no one atom holds, which could lower some of them.", "The formation energy is relative to ω-Zr (lower in r²SCAN than its usual form), ω-Ti (lower in r²SCAN than its usual form) and graphite.", "Each spin is spread over several atoms or lies between them. The spin density's absolute value adds up to 0.44 μB per formula unit, and the moments within atomic spheres, without their signs, to 0.13. The state that counts as parallel spins has a net moment of 0.20 μB per formula unit, though part of that state's own spin density is opposed, so that its absolute value adds up to 0.42. DFT often gives a metal weak moments that the real one lacks, so this one's may not be real."]}, "run_times": {"relaxation_and_ground_state": ["The learned potential PET-MAD, first guess at the structure, which DFT may not use (6 atoms): 13 s on 4 vCPUs (AMD EPYC).", "r²SCAN single point, 27 runs: from 8 s (6 atoms, 168 k-points, spin-polarised, light settings) to 3.8 min (12 atoms, 96 k-points, spin-polarised, light settings) on 4 vCPUs, summing to 20 min.", "r²SCAN single point, 3 runs (12 atoms, spin-polarised, light settings): from 12 s (180 k-points) to 19 s (192 k-points) on 16 vCPUs (AMD EPYC), summing to 49 s.", "r²SCAN relaxation, 2 runs (6 atoms): 12 s (384 k-points, spin-polarised, 6 steps) and 12 s (972 k-points, 5 steps) on 16 vCPUs (AMD EPYC).", "r²SCAN single point with band energies (12 atoms, 486 k-points, bands at 234 k-points, spin-polarised): 1.9 min on 4 vCPUs (Intel Xeon).", "Together these used 1.8 vCPU-hours."]}}